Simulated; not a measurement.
{"formula": "Cs2HgGeTe4", "space_group": "I-42m", "property": "relaxed structure and formation energy", "method": {"name": "r²SCAN+rVV10", "program": "dft", "known_error": "On compounds with a large volume per atom in our tests, it missed measured formation enthalpies by 0.06 eV per atom and volumes by 1.7% on average. Its competing phases and elements may have used any of our builds. Put on one zero, their energies agreed within 0.13 meV per atom in nine of ten, but about one magnetic run in fifty ended in another state."}, "notes": ["A learned potential took the relaxation's first steps, and DFT finished it. No distortion of lower symmetry was looked for, except any that an order of spins or orbitals brings, so the crystal may be unstable against one.", "The values with spin–orbit coupling rest on a further run, with no atom moved. All the others leave it out.", "The hull is built from a list of measured and predicted phases of these elements, in the same method. Most of those were relaxed by a learned potential and then loosely by DFT, which in a few left the potential's cell as it was.", "Our list of phases has no other structure of this formula, so none was compared.", "Without spin–orbit coupling, a narrow gap in r²SCAN+rVV10 of a compound of Sb, Te, Hg or Tl can be too wide as well as too narrow.", "With spin–orbit coupling a gap in r²SCAN+rVV10 is usually too narrow, so it needn't be nearer the real one than the gap without."], "values": {"formation_energy_eV_per_atom": -0.663, "energy_above_hull_meV_per_atom": 1, "cohesive_energy_eV_per_atom": 2.71, "band_gap_eV": 0.71, "gap_is_direct": false, "least_direct_gap_eV": 1.13, "density_g_per_cm3": 5.76, "volume_Å3_per_atom": 37.79, "magnetic_order": "none", "formation_energy_with_spin_orbit_eV_per_atom": -0.665, "band_gap_with_spin_orbit_eV": 0.47, "least_direct_gap_with_spin_orbit_eV": 1.08, "dimensions_of_bonding": 3, "is_polar": false, "nearest_neighbours_Å": {"Ge–Te": 2.62, "Hg–Te": 2.88, "Cs–Cs": 3.71}, "neighbours": {"Cs": "2 Cs at 3.71 Å and 8 Te (4 at 3.78 and 4 at 3.97 Å)", "Hg": "4 Te at 2.88 Å [HgTe₄, with angles of 89 and 120°]", "Ge": "4 Te at 2.62 Å [GeTe₄ tetrahedron, angles 101 to 114°]", "Te": "1 Ge at 2.62 Å, 1 Hg at 2.88 Å (Ge–Te–Hg 85°) and 4 Cs (2 at 3.78 and 2 at 3.97 Å)"}, "shortest_distances_of_other_pairs_Å": {"Hg–Ge": 3.71}, "lowest_mixture_of_other_formulas": [{"formula": "Cs2HgGe3Te8", "space_group": "P2_12_12_1", "share_of_atoms": 0.35, "formation_energy_eV_per_atom": -0.44, "structure_is_by_analogy": true}, {"formula": "Cs2Hg3Te4", "space_group": "Ibam", "share_of_atoms": 0.3, "formation_energy_eV_per_atom": -0.629, "structure_is_by_analogy": true}, {"formula": "Cs3GeTe3", "space_group": "C2/c", "share_of_atoms": 0.233, "formation_energy_eV_per_atom": -1.011, "structure_is_from": "the Materials Project"}, {"formula": "Cs2GeTe4", "space_group": "Pnma", "share_of_atoms": 0.117, "formation_energy_eV_per_atom": -0.727, "structure_is_from": "the Materials Project"}], "energy_above_that_mixture_meV_per_atom": 1}, "structure": {"cell": {"a": 9.025, "c": 7.425}, "sites": [["Cs", "4c", 0, 0.5, 0], ["Hg", "2a", 0, 0, 0], ["Ge", "2b", 0, 0, 0.5], ["Te", "8i", 0.1587, 0.1587, 0.2762]], "relaxed_in": "r²SCAN+rVV10", "before_relaxation": {"source": "a calculated one, made by putting other elements into a structure from the Materials Project or the Crystallography Open Database and relaxing it with the learned potential PET-OMat", "space_group": "I-42m", "cell": {"a": 9.318, "c": 7.577}, "sites": [["Cs", "4c", 0, 0.5, 0], ["Hg", "2a", 0, 0, 0], ["Ge", "2b", 0, 0, 0.5], ["Te", "8i", 0.1548, 0.1548, 0.2766]]}}, "notes_on_the_results": {"notes": ["Through its 4 Te, Hg shares edges with 2 Ge. Through its 4 Te, Ge shares edges with 2 Hg. That count leaves out Cs.", "The formation energy is relative to bcc Cs, solid Hg, diamond Ge and trigonal Te.", "The relaxed crystal is itself among the listed phases, one from Alexandria.", "No moments survive from a start with parallel spins.", "The band gap is indirect, from Γ to the zone-boundary point k = (1, 0, 0). The least direct gap lies at the zone-boundary point k = (1, 0, 0). Here k is in the reciprocal axes of the conventional cell."]}, "run_times": {"relaxation_and_ground_state": ["r²SCAN+rVV10 single point, 2 runs (8 atoms): 5 s (45 k-points) and 10 s (3×3×3 k-mesh, spin-polarised) on 4 vCPUs.", "r²SCAN+rVV10 relaxation, 2 runs (8 atoms): 12 s (3×3×3 k-mesh, 6 steps) and 28 s (5×5×5 k-mesh, 5 steps) on 4 vCPUs (Intel Xeon).", "r²SCAN+rVV10 single point with band energies, 2 runs (8 atoms, 5×5×5 k-mesh): 20 s (bands at 6 k-points) and 86 s (bands at 51 k-points) on 4 vCPUs.", "r²SCAN+rVV10+SOC single point with band energies (8 atoms, 45 k-points, bands at 10 k-points): 44 s on 16 vCPUs (Intel Xeon).", "r²SCAN+rVV10+SOC single point with band energies (8 atoms, 45 k-points, with a search for the band edges over many further k-points): 66 s on 4 vCPUs (Intel Xeon 6975P-C).", "Together these used 27 vCPU-minutes."]}}